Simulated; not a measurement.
{"formula": "K6PdAs2", "space_group": "R-3m", "property": "refractive index and optical absorption", "method": {"name": "r²SCAN+rVV10 by independent particles, moved to HSE06's gap, without excitons, local fields, phonons or spin–orbit coupling", "program": "dft", "known_error": "In our tests on 54 crystals with direct gaps over 1.2 eV, it missed the refractive index measured below the gap by 3% on average, while Abbe numbers were about a quarter too high, and absorption near the edge was often only half the measured."}, "notes": ["The onsets share the error of HSE06's gap. In our tests on nine compounds of Pd, Pt or Ir without moments, none an oxide, fluoride or chloride, HSE06 missed the measured gap by 0.3 eV on average, either way."], "caution": "Some of these results are doubtful; see the notes after them.", "values": {"refractive_index_at_long_wavelengths": 2.7, "electronic_permittivity": 7.36, "refractive_index_at_589_nm": 2.55, "refractive_index_at_589_nm_by_polarisation": {"across c": 2.48, "along c": 2.68}, "birefringence_at_long_wavelengths": 0.641, "birefringence_at_589_nm": 0.201, "abbe_number": null, "onset_of_direct_absorption_at_1_per_μm_eV": 0.93, "onset_above_band_gap_eV": 0.48, "onset_of_direct_absorption_at_10_per_μm_eV": 1.62, "direct_absorption_at_589_nm_per_μm": 26, "efficiency_of_an_ideal_solar_cell_0.5_μm_thick_by_direct_absorption_percent": 9.4}, "structure": {"cell": {"a": 5.664, "c": 30.508}, "sites": [["K", "6c", 0, 0, 0.1909], ["K", "6c", 0, 0, 0.301], ["K", "6c", 0, 0, 0.4144], ["Pd", "3a", 0, 0, 0], ["As", "6c", 0, 0, 0.0832]], "relaxed_in": "r²SCAN+rVV10", "starting_structure": "a calculated one from the Alexandria database"}, "ground_state": {"method": "r²SCAN+rVV10", "program": "dft", "energy_above_hull_meV_per_atom": 6, "magnetic_order": "none"}, "notes_on_the_results": {"notes": ["Every transition is moved up by 0.34 eV, which makes the least direct gap 0.51 eV, as in HSE06. The band gap in HSE06 is 0.45 eV, and without phonons nothing is absorbed between the two.", "The transition across r²SCAN+rVV10's least direct gap, at Γ, is forbidden or nearly so: its Kane energy 2|p|²/m is under 0.01 eV. The first transition at that point whose mean Kane energy is 1 eV or more lies 0.91 eV higher.", "Direct absorption that is under 1 per μm, but can still matter in a thick piece, begins at the least direct gap of 0.51 eV.", "Some polarisation reaches 1 per μm at 0.82 eV, and at 0.98 eV all of them do, a spread of 0.15 eV. By axis, it is first reached at 0.98 eV across c and 0.82 eV along c.", "Up to 8 eV, the mean ε₂, smoothed by 0.1 eV, has peaks of 7.5 at 2.0 eV, 7.6 at 3.6 eV and 4.4 at 5.2 eV.", "Light of 589 nm lies above the direct gap, so the index there is the real part of a complex one, which we haven't tested and which can change fast with the wavelength. The mean index doesn't rise from 656 nm to 486, where it is 3.17 and 3.06, so it has no Abbe number.", "The mean indices, the absorption, its onsets and the efficiency are from n and k averaged over the three principal polarisations, whose permittivities are the eigenvalues of the complex tensor. The electronic permittivity is the mean of those eigenvalues in the static limit, and so needn't be the mean index squared. At 589 nm the three polarisations have indices of 2.48, 2.48 and 2.68, and coefficients 4πk/λ of 7.8, 7.8 and 61 per μm. Where the polarisations differ much, a real film or powder can be far from their mean, depending on its grains' size and orientation. Strong transitions at lower photon energies push at least one polarisation's ε₁ near or below zero there. Local fields and those transitions' lifetimes would move and weaken that resonance, so the values at this wavelength are only rough.", "Sunlight (AM1.5G) offers 66.8 mA/cm² above the band gap of 0.45 eV, of which a film 500 nm thick on a mirror, with no reflection at its front, absorbs 53.4 by direct transitions. With only the radiative loss of a perfect absorber with that gap, a film's efficiency would be 9.4%. That is as uncertain as the absorption near the edge.", "The shift exceeds the gap that it corrects, so the strength of the absorption near the edge is uncertain.", "Spin–orbit coupling, which is left out, narrows the least direct gap by 0.08 eV, and may move the onsets by as much.", "The remaining notes are on the crystal's structure and ground state.", "In r²SCAN+rVV10, a gap as narrow as this crystal's is often half the real one, or less."]}, "run_times": {"this_property": ["HSE06 single point with band energies, 2 runs (9 atoms, 50 k-points): 18 s (bands at 3 k-points) and 35 s (bands at 2 k-points) on 16 vCPUs (Intel Xeon).", "r²SCAN+rVV10 single point with independent-particle optics (9 atoms, 196 k-points, 106 bands, k·p interpolation between the k-points): 74 s on 4 vCPUs (Intel Xeon).", "r²SCAN+rVV10 single point with independent-particle optics (9 atoms, 196 k-points, 1 k-point for the optics, 18 empty bands): 39 s on 4 vCPUs (Intel Xeon).", "Together these used 22 vCPU-minutes."]}}